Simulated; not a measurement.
{"formula": "AlOBr", "space_group": "Pca2_1", "property": "relaxed structure and formation energy", "method": {"name": "r²SCAN+rVV10", "program": "our DFT code", "known_error": "On layered crystals in our tests, it missed measured formation enthalpies by 0.08 eV per atom and volumes by 1.9% on average. Its competing phases and elements may have used any of our builds. Put on one zero, their energies agreed within 0.13 meV per atom in nine of ten, but about one magnetic run in fifty ended in another state."}, "notes": ["A learned potential took the relaxation's first steps, and DFT finished it. No distortion of lower symmetry was looked for, except any that an order of spins or orbitals brings, so the crystal may be unstable against one.", "The hull is built from a list of measured and predicted phases of these elements, in the same method. Most of those were relaxed by a learned potential and then loosely by DFT, which in a few left the potential's cell as it was.", "The formation energy is relative to fcc Al, O₂ molecules and solid Br₂.", "The gap in r²SCAN+rVV10 is typically 20 to 30% too narrow, by our tests."], "structure": {"cell": {"a": 5.572, "b": 8.644, "c": 4.956}, "sites": [["Al", "4a", 0.0914, 0.0911, 0], ["O", "4a", 0.1278, 0.0353, 0.3456], ["Br", "4a", 0.0047, 0.6663, 0.3928]], "relaxed_in": "r²SCAN+rVV10", "before_relaxation": {"source": "a calculated one from the Materials Project", "space_group": "Pca2_1", "cell": {"a": 5.586, "b": 8.905, "c": 4.973}, "sites": [["Al", "4a", 0.0915, 0.0879, 0], ["O", "4a", 0.1288, 0.0333, 0.3447], ["Br", "4a", 0.0042, 0.6753, 0.4042]]}}, "values": {"formation_energy_eV_per_atom": -2.396, "energy_above_hull_meV_per_atom": 30, "cohesive_energy_eV_per_atom": 5.09, "band_gap_eV": 3.68, "gap_is_direct": true, "least_direct_gap_eV": 3.68, "density_g_per_cm3": 3.42, "volume_Å3_per_atom": 19.89, "magnetic_order": "none", "dimensions_of_bonding": 2, "is_polar": true, "nearest_neighbours_Å": {"Al–O": 1.79, "Al–Br": 2.23}, "neighbours": {"Al": "3 O (1 at 1.79 and 2 at 1.81 Å) and 1 Br at 2.23 Å [AlO₃Br tetrahedron, angles 104 to 121°]", "O": "3 Al (1 at 1.79 and 2 at 1.81 Å)", "Br": "1 Al at 2.23 Å"}, "shortest_distances_of_other_pairs_Å": {"Al–Al": 3.04}, "lowest_mixture_of_other_formulas": [{"formula": "Al2O3", "space_group": "R-3c", "share_of_atoms": 0.556, "formation_energy_eV_per_atom": -3.369, "structure_is_from": "the Materials Project"}, {"formula": "AlBr3", "space_group": "C2/m", "share_of_atoms": 0.444, "formation_energy_eV_per_atom": -1.246, "structure_is_by_analogy": true}], "energy_above_that_mixture_meV_per_atom": 30}, "notes_on_the_results": {"notes": ["Through its 3 O and 1 Br, Al shares corners with 6 Al (Al–O–Al 116 to 125°).", "The strongest bonds, judged by their lengths, form layers, and the shortest contact between those is Br–Br at 3.80 Å.", "The AlBr₃ in the mixture lies 26 meV per atom below a measured form, which is in space group P2_1/c (COD 1557154).", "An estimate puts this formula's other structure higher. It rests on a stored DFT result in VASP's r²SCAN, shifted by a fit to the scale of our DFT code's r²SCAN+rVV10. Only the shift depends on a structure that a learned potential relaxed.", "No moments survive from a start with parallel spins.", "The band gap is direct, at Γ."]}, "run_times": {"relaxation_and_ground_state": ["Our DFT code, r²SCAN+rVV10 single point (12 atoms, 36 k-points, spin-polarised): 11 s on 4 vCPUs (Intel Xeon 6975P-C).", "Our DFT code, r²SCAN+rVV10 relaxation, 2 runs (12 atoms): 16 s (36 k-points, 7 steps) and 23 s (180 k-points, 2 steps) on 4 vCPUs (Intel Xeon).", "Our DFT code, r²SCAN+rVV10 single point with band energies, 2 runs (12 atoms, 36 k-points): 5 s (bands at 4 k-points) and 17 s (bands at 68 k-points) on 4 vCPUs.", "Together these used 4.8 vCPU-minutes."]}}